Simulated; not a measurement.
{"formula": "Sn3F8", "space_group": "P2_1/c", "property": "point defect", "of": {"defect": "F vacancy", "site": ["F", "4e", 0.2696, 0.6917, 0.4551]}, "method": {"name": "r²SCAN+rVV10 supercell at one k-point, searched from several starting structures in PBEsol, corrected for its size, and set against HSE06's band edges", "program": "VASP 6.6.1, with our DFT code for the band edges and the permittivity, and pydefect 0.10.1 for the correction", "known_error": "Seven anion vacancies' levels were 0.6 eV from measured ones on average; formation energies were 0.5 eV off for Schottky and Frenkel pairs, nearly all in halides, and a like calculation of neutral oxygen vacancies was 0.8 eV off."}, "notes": ["The remaining notes are on the crystal's structure and ground state.", "The gap of a halide in r²SCAN+rVV10 is typically 25 to 35% too narrow, by our tests."], "caution": "Some of these results are doubtful; see the notes after them.", "values": {"host_band_gap_eV": 4.5, "stable_charges": [1, -1], "further_charges_may_be_stable": true, "transition_levels": [{"charges": "+1/-1", "above_valence_band_eV": 1.97, "below_conduction_band_eV": 2.53}], "formation_energy_with_fermi_level_at_valence_band_top_eV": {"+1": -0.82, "0": 1.24, "-1": 3.11}, "formation_energy_with_fermi_level_in_mid_gap_eV": 0.86, "growth_for_these_energies": {"favours_the_defect": "most", "chemical_potentials_from_elements_at_0_K_eV": {"F": -3.41}, "in_equilibrium_with": ["solid SnF₂ from the Materials Project"]}, "opposite_growth": {"chemical_potentials_from_elements_at_0_K_eV": {"F": -2.96}, "in_equilibrium_with": ["solid SnF₃ (structure by analogy)"], "adds_to_formation_energy_eV": 0.44}, "capture_of_a_carrier": {"charge_before": 1, "captures": "electron", "zero_phonon_line_eV": 2.44, "relaxation_energy_eV": 1.87, "mean_phonon_energy_meV": 36, "huang_rhys_factor": 52.1, "classical_barrier_to_nonradiative_capture_eV": 0.04, "emission_peak_if_radiative_eV": null, "emission_width_at_300_K_eV": null}}, "structure": {"cell": {"a": 5.044, "b": 5.278, "c": 13.371, "beta": 112.07}, "sites": [["Sn", "2a", 0, 0, 0], ["Sn", "4e", 0.3165, 0.0501, 0.3326], ["F", "4e", 0.086, 0.1115, 0.753], ["F", "4e", 0.1114, 0.1813, 0.4458], ["F", "4e", 0.2696, 0.6917, 0.4551], ["F", "4e", 0.3052, 0.0408, 0.1441]], "relaxed_in": "r²SCAN+rVV10", "starting_structure": "a calculated one from the Materials Project"}, "ground_state": {"method": "r²SCAN+rVV10", "program": "our DFT code", "energy_above_hull_meV_per_atom": 0, "magnetic_order": "none"}, "notes_on_the_results": {"notes": ["Charges from +3 to −1 were calculated, in a supercell of 88 atoms whose images lie 10.6 Å apart. There, at one mean-value k-point, away from Γ, VASP relaxed ten defect structures with PBEsol, and then, with r²SCAN+rVV10, the best at each charge that the defect held. A relaxation stops, often at its first step in the second functional, once it is predicted to gain under 4 meV more in the first or 8 meV in the second, and that gain is counted. One that runs out of steps may have up to 50 meV left. The size correction (after Kumagai and Oba) uses a static permittivity of 7 to 25 by axis. Of three sites it is on the one that is lowest at a charge of +1, by 0.14 and 0.20 eV in PBEsol. Its other charges were started only there, and on another site its levels may differ. Of the four sites that F has, only three were calculated.", "Aligned by the mean electrostatic potential, HSE06's valence-band top lies 0.39 eV below r²SCAN+rVV10's, and its conduction-band bottom 0.37 eV above r²SCAN+rVV10's, whose gap is 3.75 eV with the supercell's settings. These values leave out spin–orbit coupling, which hardly changes the ground state's gap. Unless it is said below, a deep level stays put while those edges move, so its depth changes by that edge's shift.", "The level (+1/−1) takes more than one electron at once, but there the charge 0 lies 0.09 eV higher, so near that a negative U isn't shown.", "At a charge of +1, its nearest Sn (at first 1.96 Å away) moves about 0.35 Å outwards. At a charge of −1, its nearest Sn (at first 1.96 Å away) moves about 0.4 Å inwards.", "At a charge of +1 the defect can capture an electron from the conduction-band bottom, which frees 2.44 eV. The atoms then move, by 7.5 amu^½ Å in mass-weighted distance, and give 1.87 eV to phonons, so the emission peaks at 0.58 eV. Of that relaxation, 0.40 eV is the correction for the cell's size, mostly for the ions' polarisation beyond it. The motion and its forces are only those within the cell. By the forces that set off that motion, the phonons' mean energy is 36 meV, and so the Huang–Rhys factor is 52. That makes the band 0.61 eV wide at half its height in the cold, and 0.79 eV at 300 K. The two states' parabolas cross 0.04 eV up, which is the classical barrier to capture without light. Any error in HSE06's gap passes into these energies. This capture is at the level (+1/0), 2.06 eV above the valence-band top and 2.44 eV below the conduction-band bottom. That isn't among the levels above, since the state at a charge of 0 misses being stable by 0.09 eV where it comes nearest. In that state, with one unpaired electron and 52% of the atoms' spin on one Sn, its nearest Sn (at first 1.96 Å away) moves about 0.1 Å inwards. Stiff modes rule the phonons' mean energy, so the Huang–Rhys factor is a lower bound. By these energies so much of what the capture frees goes to phonons that it would hardly give light, so its peak and width are only for information. The electron is taken from its band's edge, though by this method it first traps itself in this crystal, by 1.23 eV, which would lower the zero-phonon line by as much. In our tests in GaN, this method's emission peaks were 0.15 to 0.9 eV too low.", "F₂ is taken as no richer than at 1000 K and 1 bar, and all else is at 0 K. With the Fermi level less than 0.82 eV above the valence-band top, or less than 1.39 eV below the conduction-band bottom, its energy is below zero, so it would form until it had pushed the Fermi level back.", "HSE06 often makes so wide a gap too narrow, by a few tenths of an eV or, in the widest, by over 2 eV, so levels may lie further from one edge or both than is given, and one just inside the true gap may be missed. The edges' error also passes into the formation energies of charged states, and of those with a shallow or localised carrier."]}, "run_times": {"this_property": ["Our DFT code, r²SCAN single point (22 atoms, 32 k-points): 10 s on 4 vCPUs (AMD EPYC).", "Our DFT code, r²SCAN single point (22 atoms, 120 k-points): 9 s on 16 vCPUs (AMD EPYC).", "Our DFT code, r²SCAN single point with band energies, 2 runs (22 atoms, 32 k-points): 7 s (bands at 31 k-points) and 12 s (bands at 90 k-points) on 16 vCPUs (AMD EPYC).", "Our DFT code, r²SCAN single point with band energies (22 atoms, 60 k-points, bands at 4 k-points): 14 s on 4 vCPUs (AMD EPYC 9R45).", "Our DFT code, HSE06 single point with band energies (22 atoms, 18 k-points, bands at 4 k-points): 97 s on 16 vCPUs (Intel Xeon).", "Our DFT code, r²SCAN DFPT Γ-point phonons, permittivity and Born charges with their ground state (22 atoms, 32 k-points, further k-points of its own for the field's response): 2.0 min on 4 vCPUs (Intel Xeon 6975P-C).", "pydefect, finite-size charge corrections, 10 runs: 2 to 5 s each on 4 vCPUs, summing to 38 s.", "Its runs, timed or not, include those on the perfect crystal, and any on an element, but not those behind its hull of competing phases."]}}